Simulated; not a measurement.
{"formula": "Li4Bi2O5", "space_group": "P-1", "property": "effective masses", "method": {"name": "r²SCAN without spin–orbit coupling or phonons, as the bare bands' conductivity masses, averaged over each edge's carriers at 300 K", "program": "The DFT code and BoltzTraP2 26.3.1", "known_error": "In our tests against HSE06 with spin–orbit coupling, r²SCAN's mean masses were 8% off for the electrons of 12 semiconductors and 13% off for the holes of nine, which were mostly too light."}, "notes": ["A carrier's mass is the harmonic mean over directions.", "The distance to the next band is the least at one k-point, among the states within 0.1 eV of the edge.", "Spin–orbit coupling on its heavy atoms can change the masses markedly.", "Coordinates of k are in the reciprocal axes of the conventional cell."], "values": {"electron_mass_mₑ": 1.5, "electron_masses_by_direction_mₑ": {"at 5° from b": 1.1, "at 15° from the normal to the ab plane": 1.2, "at 20° from a": 4.0}, "electron_density_of_states_mass_mₑ": 2.8, "effective_density_of_conduction_states_at_300_K_per_cm3": 1.2e+20, "conduction_bottom_at": "near k = (0.27, 0.1, 0.16)", "distance_to_the_next_conduction_band_eV": 0.47, "hole_mass_mₑ": 2.2, "hole_masses_by_direction_mₑ": {"at 19° from [111]": 1.6, "at 24° from [1−1−1]": 2.5, "at 16° from [01−1]": 3.0}, "hole_density_of_states_mass_mₑ": 3.2, "effective_density_of_valence_states_at_300_K_per_cm3": 1.4e+20, "valence_top_at": "near k = (0.49, 0.14, 0.29)", "distance_to_the_next_valence_band_eV": 0.22}, "structure": {"cell": {"a": 5.513, "b": 7.564, "c": 7.704, "alpha": 89.79, "beta": 70.53, "gamma": 70.8}, "sites": [["Li", "2i", 0.1257, 0.171, 0.1703], ["Li", "2i", 0.134, 0.8192, 0.4676], ["Li", "2i", 0.1608, 0.4967, 0.8498], ["Li", "2i", 0.2718, 0.752, 0.0863], ["Bi", "2i", 0.3255, 0.0845, 0.7496], ["Bi", "2i", 0.3472, 0.3853, 0.3804], ["O", "2i", 0.0267, 0.0104, 0.6888], ["O", "2i", 0.033, 0.6069, 0.6361], ["O", "2i", 0.0369, 0.2855, 0.9633], ["O", "2i", 0.4298, 0.6065, 0.2525], ["O", "2i", 0.4797, 0.8451, 0.8764]], "relaxed_in": "r²SCAN", "starting_structure": "a calculated one from the Alexandria database"}, "ground_state": {"method": "r²SCAN", "program": "dft", "energy_above_hull_meV_per_atom": 29, "magnetic_order": "none"}, "notes_on_the_results": {"notes": ["The remaining notes are on the crystal's structure and ground state.", "Without spin–orbit coupling, a wide gap in r²SCAN of an oxide of Bi is typically within about 10% of the measured edge of absorption."]}, "run_times": {"this_property": ["r²SCAN single point with band energies, 5 runs (22 atoms, 36 k-points): from 8 s (bands at 279 k-points) to 25 s (bands at 267 k-points) on 16 vCPUs, summing to 70 s.", "r²SCAN single point with band energies (22 atoms, 36 k-points, bands at 2 k-points): 6 s on 4 vCPUs (AMD EPYC).", "BoltzTraP2, band interpolation and Boltzmann transport (22 atoms, 4 bands, 620 irreducible k-points): 9 s on 4 vCPUs (AMD EPYC).", "Together these used 20 vCPU-minutes."]}}